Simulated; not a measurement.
{"formula": "Co5RhPt6", "space_group": "Immm", "property": "orbital make-up of the electronic states", "method": {"name": "r²SCAN, with Löwdin's projections of the states", "program": "our DFT code", "known_error": "In our tests on 61 crystals, our DFT code and VASP agreed within 0.05 eV on a centre and 1 point on a share nine times in ten, but another choice of orbitals often changes a share by 10 to 60% of itself, and typically moves a centre by 0.1 eV, or by 0.3 for an early metal's d and 0.7 for a metal's p."}, "notes": ["Our DFT code projects the states on free atoms' orbitals, made orthogonal by Löwdin's method, and our own script averages over energy, so counts and shares are approximate.", "A shell's centre is the mean energy of the middle 80% of its filled states, over all its element's atoms, and its marks are the means around their 10% and 90% points. Its count includes its share of the bonds, so a formally empty shell has one too.", "Energies are from the Fermi level, and states are counted down to −12 eV. A shell may have gaps between its marks, so its centre is a mean and needn't be a level. Weight in a distant band can pull a mark far out, and the centre too.", "Densities of states are of both spins, and are converged to about 5%, except beside narrow peaks and in dips. Those at the Fermi level are averaged over about 0.1 eV, so beside a steep edge they take in its tail.", "The rest of the states lies in shells that aren't named, such as most elements' outer s, or in no orbital, as between the atoms. Most metals' empty p shells aren't projected on, so their neighbours' counts and shares take in part of that weight.", "These states are calculated without spin–orbit coupling, which would split Pt 5d.", "The remaining notes are on the crystal's structure and ground state.", "The magnetic orders were compared without spin–orbit coupling, which is strong on Rh, and can change which is lowest.", "r²SCAN can give a metal moments that are too large, or that the real one lacks, and can choose the wrong order."], "structure": {"cell": {"a": 3.843, "b": 7.536, "c": 11.343}, "sites": [["Co", "2a", 0, 0, 0], ["Co", "4i", 0, 0, 0.3368], ["Co", "4j", 0.5, 0, 0.1719], ["Rh", "2d", 0.5, 0, 0.5], ["Pt", "4h", 0, 0.2608, 0.5], ["Pt", "8l", 0, 0.2428, 0.1679]], "relaxed_in": "r²SCAN", "starting_structure": "a calculated one from the Alexandria database"}, "values": {"filled_shells": {"Co 3d": {"electrons_per_atom": 7.6, "centre_eV": -2.85, "lower_mark_eV": -5.2, "upper_mark_eV": -0.7}, "Rh 4d": {"electrons_per_atom": 8.3, "centre_eV": -2.77, "lower_mark_eV": -5.7, "upper_mark_eV": -0.6}, "Pt 5d": {"electrons_per_atom": 9.0, "centre_eV": -3.75, "lower_mark_eV": -6.1, "upper_mark_eV": -1.2}}, "states_at_the_fermi_level_per_eV_per_atom": 0.5, "mean_states_per_eV_per_atom_in_ranges_from_the_fermi_level": {"−1.5 to 0 eV": 1.18, "−0.3 to 0 eV": 0.67, "0 to 0.3 eV": 0.6, "0 to 1.5 eV": 0.89}, "shares_at_the_fermi_level_percent": {"Co 3d": 46, "Pt 5d": 27, "Rh 4d": 11, "the rest": 16}, "states_at_the_fermi_level_per_eV_per_atom_of_its_element": {"Co 3d": 0.56, "Rh 4d": 0.64, "Pt 5d": 0.27}}, "ground_state": {"method": "r²SCAN", "program": "our DFT code", "energy_above_hull_meV_per_atom": 0, "magnetic_order": "ferromagnetic"}, "notes_on_the_results": {"notes": ["Within 1.5 eV of the Fermi level the density of states, per eV and atom and averaged over about 0.1 eV, is highest (1.61) at −1.35 eV. Within 1.5 eV of the Fermi level it is lowest (0.46) at the upper end of that range."]}, "run_times": {"this_property": ["Our DFT code, r²SCAN single point with density of states, with its SCF unconverged (12 atoms, 10×10×10 k-mesh, 19×19×19 k-mesh for the density of states, spin-polarised): 4.1 min on 16 vCPUs (AMD EPYC).", "Our DFT code, r²SCAN single point with density of states (12 atoms, 10×10×10 k-mesh, 19×19×19 k-mesh for the density of states, spin-polarised): 6.0 min on 32 vCPUs (Intel Xeon).", "Together these used 4.3 vCPU-hours."]}}